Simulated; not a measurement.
{"formula": "Nb6FeGa2", "space_group": "P-62m", "property": "magnetic moments under pressure", "method": {"name": "r²SCAN, from cells of slightly less and more volume with the shape and atoms relaxed, at 0 K", "program": "dft", "known_error": "In our tests of r²SCAN on three strongly magnetic metals, the net moment's fall with pressure was within 12% of the measured one in two of them, but three times too small in YFe₂, and in 29 crystals whose d ln m/d ln V was 1 or more, another meta-GGA found no magnetic order in half, and typically differed by a factor of two in the rest."}, "notes": ["The remaining notes are on the crystal's structure and ground state.", "r²SCAN puts the magnetic metals Cr, Fe and Co too low in energy beside many of their compounds, so one that has been made can seem unstable, most of all where that element is among its competing phases.", "r²SCAN can give a metal moments that are too large, or that the real one lacks, and can choose the wrong order."], "structure": {"cell": {"a": 7.203, "c": 3.341}, "sites": [["Nb", "3f", 0.4128, 0, 0], ["Nb", "3g", 0.7469, 0, 0.5], ["Fe", "1a", 0, 0, 0], ["Ga", "2d", "1/3", "2/3", 0.5]], "relaxed_in": "r²SCAN", "starting_structure": "a calculated one from the Alexandria database"}, "values": {"log_moment_slope_with_log_volume": 19.6, "hydrostatic_bulk_modulus_GPa": 169}, "ground_state": {"method": "r²SCAN", "program": "dft", "energy_above_hull_meV_per_atom": 53, "magnetic_order": "ferromagnetic"}, "notes_on_the_results": {"notes": ["With 2% less and more volume (steps of 0.02 in ln V), and the shape and atoms relaxed, in the same magnetic order, the pressure changes by +3.50 and −3.28 GPa, which is a bulk modulus of 169 GPa. Each 1% of volume changes a by 0.31% and c by 0.37%.", "The integral of the spin density's size, which is 0.19 μB per atom, changes by −48.16% when squeezed and by +30.10% when stretched, so d ln m/d ln V is 19.57. The net moment changes by −0.189 and +0.125 μB per formula unit."]}, "run_times": {"this_property": ["r²SCAN relaxation in a fixed cell, 6 runs (9 atoms, 735 k-points, spin-polarised): from 19 s (1 step) to 51 s (4 steps) on 16 vCPUs (AMD EPYC), summing to 3.5 min."]}}